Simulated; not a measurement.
{"formula": "Sc3RhGa3Sn2", "space_group": "P-62m", "property": "Bader charges", "method": {"name": "r²SCAN, with Bader's analysis of the density", "program": "our DFT code", "known_error": "In our tests on over 100 crystals, our DFT code's and VASP's mean charges of an element differed by 0.01 e in the median, and by about 0.3 e at most, in perchlorates, where our DFT code's match a calculation with all the electrons."}, "notes": ["A Bader charge is not an oxidation state: in a salt it's usually smaller, and in an alloy it also counts how the atoms share the space.", "Our own script averages the atoms' charges, and gives any maximum of the density on a bond between two like atoms of a non-metal or metalloid to those atoms.", "Electrons between the atoms, as in an electride, count as an atom's unless the density has a maximum there.", "The values leave out spin–orbit coupling."], "structure": {"cell": {"a": 6.983, "c": 4.137}, "sites": [["Sc", "3f", 0.3875, 0, 0], ["Rh", "1a", 0, 0, 0], ["Ga", "3g", 0.7724, 0, 0.5], ["Sn", "2d", "1/3", "2/3", 0.5]], "relaxed_in": "r²SCAN", "starting_structure": "a calculated one from the Alexandria database"}, "values": {"mean_charges_e": {"Sc": 1.5, "Rh": -1.4, "Ga": -0.1, "Sn": -1.4}, "mean_basin_volumes_Å3": {"Sc": 12.3, "Rh": 22.0, "Ga": 18.0, "Sn": 30.9}}, "ground_state": {"method": "r²SCAN", "program": "our DFT code", "energy_above_hull_meV_per_atom": 44, "magnetic_order": "none"}, "run_times": {"this_property": ["Our DFT code, r²SCAN single point with Bader charges (9 atoms, 588 k-points): 33 s on 4 vCPUs (AMD EPYC)."]}}